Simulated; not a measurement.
{"formula": "CsCe2Br6", "space_group": "P-31m", "property": "refractive index and optical absorption", "method": {"name": "r²SCAN+U by independent particles, moved to HSE06's gap, without excitons, local fields, phonons or spin–orbit coupling", "program": "dft"}, "notes": ["The remaining notes are on the crystal's structure and ground state.", "In our tests on UO₂, CeO₂ and CeF₃, the gap in r²SCAN+U was about 1 to 3 eV too narrow (against the measured gaps in Chen and Kaltsoyannis, J. Phys. Chem. C 126, 11426, 2022; Lukens et al., Chemical Science, 2023; and Itoh et al., Journal of Luminescence, 2009).", "r²SCAN+U can choose the wrong magnetic order, or give one to a crystal that really has none."], "caution": "Some of these results are doubtful; see the notes after them.", "values": {"refractive_index_at_589_nm": null, "onset_of_direct_absorption_at_1_per_μm_eV": null}, "structure": {"cell": {"a": 7.868, "c": 7.747}, "sites": [["Cs", "1a", 0, 0, 0], ["Ce", "2d", "1/3", "2/3", 0.5], ["Br", "6k", 0.3751, 0, 0.2787]], "relaxed_in": "r²SCAN+U (U = 1 eV on Ce)", "starting_structure": "a calculated one from the Alexandria database"}, "ground_state": {"method": "r²SCAN+U", "program": "dft", "energy_above_hull_meV_per_atom": 27, "magnetic_order": "ferromagnetic", "kind_of_order_is_decided_in_this_method": false}, "notes_on_the_results": {"notes": ["The unshifted direct gap is under 0.15 eV. The dipoles grow as one over that gap, and a shift doesn't shrink them, so the absorption near the edge can be far too high. So none of the figures in these notes is given as a value.", "Optical spectrum by independent particles, in the DFT code with r²SCAN+U, without excitons, local fields, phonons or spin–orbit coupling. Every transition is moved up by 0.68 eV, which makes the least direct gap 0.81 eV, as in HSE06. The band gap in HSE06 is 0.71 eV, and without phonons nothing is absorbed between the two.", "The transition across r²SCAN+U's least direct gap, at L, is weak: its Kane energy 2|p|²/m is 0.03 eV, as a mean over polarisations (0.04 across c and 0.00 along c). No transition at that point up to 3.0 eV higher has a mean Kane energy of 1 eV. But absorption is strong just above that gap, from transitions at other k-points, so this one doesn't describe the edge, which is given no Kane energy.", "Averaged over polarisations, absorption reaches 1 per μm (10⁴ cm⁻¹) at 0.81 eV, which is 0.10 eV above the band gap of 0.71 eV, and 10 per μm at 0.81 eV. At 589 nm (2.10 eV) it is 1.8 per μm.", "Some polarisation reaches 1 per μm at 0.81 eV, and each has done so by 1.75 eV. But they don't all reach it at once until 2.31 eV, so no spread is given. By axis, it is first reached at 0.81 eV across c and 1.75 eV along c.", "Up to 8 eV, the mean ε₂, smoothed by 0.1 eV, has peaks of 0.41 at 2.4 eV and 3.6 at 6.7 eV.", "With the ions held, the mean permittivity is 4.71 in the static limit, for a long-wave index of 2.17 and a birefringence of 1.136. At 589 nm the mean refractive index is 1.64 (1.60 across c and 1.72 along c), with a birefringence of 0.236. That photon's energy lies above the direct gap, so the index there is the real part of a complex one, and can change fast with the wavelength. The mean index doesn't rise from 656 nm to 486, where it is 1.65 and 1.58, so it has no Abbe number.", "Sunlight (AM1.5G) offers 60.4 mA/cm² above the band gap of 0.71 eV, of which a film 500 nm thick on a mirror, with no reflection at its front, absorbs 37.7 by direct transitions. With only the radiative loss of a perfect absorber with that gap, the film's efficiency would be 14.5%.", "The shift exceeds the gap that it corrects, so the strength of the absorption near the edge is uncertain. In a magnet one shift for all transitions is crude, and those within an ion's own shell, which colour many such crystals, are missing. Its magnetic order, with its orbitals, has less symmetry than the given structure, and so adds to any difference between polarisations. Domains, or warmth, would average that part out. r²SCAN+U misplaces the f levels of Ce, so the transitions from or to them are unreliable.", "The order of its spins splits polarisations that the given structure makes alike, so the spread of the onsets is unsure, and the birefringence may owe something to that order.", "The remaining notes are on the crystal's structure and ground state.", "The magnetic order is undecided, since the lowest states are too close to rank with confidence.", "An order of the f orbitals strains the crystal by up to 0.4% and shifts atoms by up to 0.05 Å, which is averaged out in the structure that is given."], "on_the_method": {"known_error": "Our tests don't cover a spectrum that fails its checks."}}, "run_times": {"this_property": ["HSE06 single point with band energies, 3 runs (9 atoms, 3×3×3 k-mesh, spin-polarised): from 9.1 min to 12 min (both of those: bands at 6 k-points) on 16 vCPUs (AMD EPYC), summing to 33 min.", "PBEsol+U single point, 2 runs (9 atoms, 8 k-points, spin-polarised): 10 to 29 s each on 4 vCPUs.", "PBEsol+U search for the lowest filling of the orbitals (9 atoms, 8 k-points, spin-polarised, light settings): 40 s on 4 vCPUs (Intel Xeon).", "r²SCAN+U single point with independent-particle optics, 2 runs (9 atoms, 192 k-points, spin-polarised): 2.9 min (1 k-point for the optics, 38 empty bands) and 13 min (93 empty bands, k·p interpolation between the k-points) on 16 vCPUs.", "Together these used 13 vCPU-hours."]}}